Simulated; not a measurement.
{"formula": "AgZn2GaSe4", "space_group": "Pm", "property": "orbital make-up of the electronic states", "method": {"name": "r²SCAN, with Löwdin's projections of the states", "program": "our DFT code", "known_error": "In our tests on 61 crystals, our DFT code and VASP agreed within 0.05 eV on a centre and 1 point on a share nine times in ten, but another choice of orbitals often changes a share by 10 to 60% of itself, and typically moves a centre by 0.1 eV, or by 0.3 for an early metal's d and 0.7 for a metal's p."}, "notes": ["Our DFT code projects the states on free atoms' orbitals, made orthogonal by Löwdin's method, and our own script averages over energy, so counts and shares are approximate.", "A shell's centre is the mean energy of the middle 80% of its filled states, over all its element's atoms, and its marks are the means around their 10% and 90% points. Its count includes its share of the bonds, so a formally empty shell has one too.", "In our tests against measurement (in arXiv:1505.05245 and arXiv:2007.11150), r²SCAN put the d states of Zn and Cd 1.6 to 3.2 eV too high.", "Energies are from the Fermi level, and states are counted down to −12 eV, or −17 for Zn 3d, Ga 4s, Ga 4p and Se 4p. A shell may have gaps between its marks, so its centre is a mean and needn't be a level. Weight in a distant band can pull a mark far out, and the centre too.", "Densities of states are of both spins, and are converged to about 5%, except beside narrow peaks and in dips. Those at the Fermi level are averaged over about 0.1 eV, so beside a steep edge they take in its tail.", "The rest of the states lies in shells that aren't named, such as most elements' outer s, or in no orbital, as between the atoms. Most metals' empty p shells aren't projected on, so their neighbours' counts and shares take in part of that weight.", "These states are calculated without spin–orbit coupling, which would split Se 4p.", "The remaining notes are on the crystal's structure and ground state.", "r²SCAN puts Cu's and Ag's filled d levels too high, so such a compound's gap is typically 0.6 to 1.1 eV too narrow, and can close."], "caution": "The crystal's structure or ground state is in some doubt; see the notes after the results.", "values": {"filled_shells": {"Ag 4d": {"electrons_per_atom": 9.8, "centre_eV": -3.66, "lower_mark_eV": -4.8, "upper_mark_eV": -1.7}, "Zn 3d": {"electrons_per_atom": 10.0, "centre_eV": -7.41, "lower_mark_eV": -7.7, "upper_mark_eV": -6.9}, "Ga 4s": {"electrons_per_atom": 1.1, "centre_eV": -8.15, "lower_mark_eV": -14.4, "upper_mark_eV": -5.3}, "Ga 4p": {"electrons_per_atom": 1.7, "centre_eV": null, "lower_mark_eV": null, "upper_mark_eV": -2.7}, "Se 4p": {"electrons_per_atom": 4.9, "centre_eV": -3.5, "lower_mark_eV": -6.3, "upper_mark_eV": -1.3}}, "states_at_the_fermi_level_per_eV_per_atom": 0.004, "mean_states_per_eV_per_atom_in_ranges_from_the_fermi_level": {"−1.5 to 0 eV": 0.27, "−0.3 to 0 eV": 0.075, "0 to 0.3 eV": 0.002, "0 to 1.5 eV": 0.056}, "shares_at_the_fermi_level_percent": {"Se 4p": 75, "Ag 4d": 19, "Ga 4p": 1, "Zn 3d": 1, "Ga 4s": 1, "the rest": 3}, "states_at_the_fermi_level_per_eV_per_atom_of_its_element": {"Ag 4d": 0.006, "Zn 3d": 0.0, "Ga 4s": 0.0, "Ga 4p": 0.0, "Se 4p": 0.006}}, "structure": {"cell": {"a": 6.748, "b": 4, "c": 7.11, "beta": 89.78}, "sites": [["Ag", "1a", 0, 0, 0], ["Zn", "1a", 0.4991, 0, 0.3402], ["Zn", "1b", 0.0354, 0.5, 0.4972], ["Ga", "1b", 0.4967, 0.5, 0.8173], ["Se", "1a", 0.1427, 0, 0.3367], ["Se", "1a", 0.6165, 0, 0.9944], ["Se", "1b", 0.1497, 0.5, 0.8144], ["Se", "1b", 0.6512, 0.5, 0.4992]], "relaxed_in": "r²SCAN", "starting_structure": "a calculated one from the Materials Project"}, "ground_state": {"method": "r²SCAN", "program": "our DFT code", "energy_above_hull_meV_per_atom": 57, "magnetic_order": "none"}, "notes_on_the_results": {"notes": ["Part of Ga 4p lies far down, among the s bands, which pull its lower mark down to −14.0 eV, and can pull its centre too, which comes out at −6.73 eV, so neither is given as a value.", "Within 1.5 eV of the Fermi level the density of states, per eV and atom and averaged over about 0.1 eV, is highest (0.61) at the lower end of that range. Within 1.5 eV of the Fermi level it is lowest (0.001) at +0.10 eV.", "The remaining notes are on the crystal's structure and ground state.", "Another structure of this formula, one from the Materials Project in space group I-42m, lies 48 meV per atom below the crystal."]}, "run_times": {"this_property": ["Our DFT code, r²SCAN single point with density of states (8 atoms, 270 k-points, 1,700-point k-mesh for the density of states): 50 s on 16 vCPUs (AMD EPYC)."]}}